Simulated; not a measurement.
{"formula": "KAtCl4", "space_group": "I4/mcm", "property": "band gap", "method": {"name": "HSE06, without phonons or spin–orbit coupling, but for the values that name the coupling", "program": "dft", "known_error": "We have no test against measurement on compounds of At, and in our tests on ten ionic halides to which it gave 4 to 6 eV, HSE06 was 1.1 to 2.6 eV narrower than the measured band gap."}, "notes": ["The change that spin–orbit coupling makes to the gap is from HSE06 made self-consistent with it.", "Coordinates of k are in the reciprocal axes of the conventional cell.", "The remaining notes are on the crystal's structure and ground state.", "Rough estimates, from structures that learned potentials relaxed, put some other structures of this formula higher, and DFT didn't calculate them.", "Nearly all the compounds of At from which the hull is built are copies of like elements' compounds, so a missing competing phase is likelier than usual.", "Spin–orbit coupling, left out unless a result names it, is strong in At. In our r²SCAN tests it raised four astatides' formation energies by 0.2 eV per At atom, lowered KAtF₄'s by as much, and narrowed the astatides' gaps by up to 0.9 eV."], "structure": {"cell": {"a": 7.473, "c": 13.558}, "sites": [["K", "4a", 0, 0, 0.25], ["At", "4d", 0, 0.5, 0], ["Cl", "16l", 0.174, 0.674, 0.134]], "relaxed_in": "r²SCAN+rVV10", "starting_structure": "a guess, made by putting other elements into another crystal's structure, with its cell estimated from like compounds, by learned potentials and a fit to DFT's volumes"}, "values": {"band_gap_eV": 3.31, "gap_type": "direct", "valence_top_at": "zone-boundary point k = (0, 0, 1)", "conduction_bottom_at": "zone-boundary point k = (0, 0, 1)", "least_direct_gap_eV": 3.31, "band_gap_with_spin_orbit_eV": 3.4, "gap_type_with_spin_orbit": "indirect, but nearly direct", "least_direct_gap_with_spin_orbit_eV": 3.42}, "ground_state": {"method": "r²SCAN+rVV10", "program": "dft", "energy_above_hull_meV_per_atom": 0, "band_gap_eV": 2.55, "band_gap_with_spin_orbit_eV": 2.59, "magnetic_order": "none"}, "notes_on_the_results": {"notes": ["The valence bands are as high at a point near k = (0.19, 0.16, 1), to within 0.01 eV."]}, "run_times": {"this_property": ["HSE06 single point with band energies, 2 runs (12 atoms): 29 s (16 k-points, bands at 2 k-points) and 37 s (3×3×3 k-mesh, bands at 7 k-points) on 16 vCPUs (Intel Xeon).", "HSE06+SOC single point with band energies (12 atoms, 16 k-points, bands at 2 k-points): 4.7 min on 32 vCPUs (Intel Xeon).", "Together these used 2.8 vCPU-hours."]}}